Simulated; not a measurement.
{"formula": "BiCdS2Cl", "space_group": "Pnma", "property": "refractive index and optical absorption", "method": {"name": "r²SCAN by independent particles, moved to HSE06's gap, without excitons, local fields, phonons or spin–orbit coupling", "program": "dft", "known_error": "In our tests on 54 crystals with direct gaps over 1.2 eV, it missed the refractive index measured below the gap by 3% on average, while Abbe numbers were about a quarter too high, and absorption near the edge was often only half the measured."}, "notes": ["If p, d or f levels of Bi form a band edge, spin–orbit coupling mixes them, which can brighten a weak or forbidden transition, though not one that parity forbids, and can shrink the spread between polarisations.", "The onsets share the error of HSE06's gap. In our tests on 56 compounds of Tl, Pb or Bi, HSE06 without spin–orbit coupling missed the measured gap by 0.5 eV on average, and was usually too wide.", "The remaining notes are on the crystal's structure and ground state.", "Without spin–orbit coupling, the gap in r²SCAN of a compound of Pb, Bi or Po can be far wider than the real one, as it is in PbTe and Bi₂Te₃.", "With spin–orbit coupling a gap in r²SCAN is usually too narrow, so it needn't be nearer the real one than the gap without."], "caution": "Some of these results are doubtful; see the notes after them.", "structure": {"cell": {"a": 9.566, "b": 3.991, "c": 12.67}, "sites": [["Bi", "4c", 0.1952, 0.25, 0.0278], ["Cd", "4c", 0.4984, 0.25, 0.7624], ["S", "4c", 0.2538, 0.25, 0.6685], ["S", "4c", 0.447, 0.25, 0.3886], ["Cl", "4c", 0.0701, 0.25, 0.3923]], "relaxed_in": "r²SCAN", "starting_structure": "a measured one from the Crystallography Open Database"}, "values": {"refractive_index_at_long_wavelengths": 2.69, "electronic_permittivity": 7.25, "refractive_index_at_589_nm": 2.93, "refractive_index_at_589_nm_by_polarisation": {"along a": 2.79, "along b": 3.11, "along c": 2.89}, "birefringence_at_long_wavelengths": 0.221, "birefringence_at_589_nm": 0.317, "abbe_number": 8.7, "onset_of_direct_absorption_at_1_per_μm_eV": 3.03, "onset_above_band_gap_eV": 0.24, "onset_of_direct_absorption_at_10_per_μm_eV": 3.35, "direct_absorption_at_589_nm_per_μm": 0, "efficiency_of_an_ideal_solar_cell_0.5_μm_thick_by_direct_absorption_percent": 4.2}, "ground_state": {"method": "r²SCAN", "program": "dft", "energy_above_hull_meV_per_atom": 0, "magnetic_order": "none"}, "notes_on_the_results": {"notes": ["Every transition is moved up by 0.44 eV, which makes the least direct gap 2.78 eV, as in HSE06. That is also its band gap.", "The transition across r²SCAN's least direct gap, at Γ, is forbidden or nearly so: its Kane energy 2|p|²/m is under 0.01 eV. The first transition at that point whose mean Kane energy is 1 eV or more lies 0.61 eV higher.", "Some polarisation reaches 1 per μm at 2.95 eV, and at 3.25 eV all of them do, a spread of 0.30 eV. By axis, it is first reached at 3.09 eV along a, 3.25 eV along b and 2.95 eV along c.", "Up to 10 eV, the mean ε₂, smoothed, has a peak of 15 at 4.6 eV.", "Sunlight (AM1.5G) offers 3.2 mA/cm² above the band gap of 2.78 eV, of which a film 500 nm thick on a mirror, with no reflection at its front, absorbs 1.9. With only the radiative loss of a perfect absorber with that gap, a film's efficiency would be 4.2%.", "Spin–orbit coupling, which is left out, narrows the least direct gap by 0.53 eV, and may move the onsets by as much. The Abbe number would be lower, with the edge so near to blue light. A solar cell's efficiency could be far from this one."]}, "run_times": {"this_property": ["HSE06 single point with band energies (20 atoms, 24 k-points, bands at 6 k-points): 37 s on 32 vCPUs (AMD EPYC).", "r²SCAN single point with independent-particle optics, 2 runs (20 atoms, 40 k-points): 34 s (1 k-point for the optics, 35 empty bands) and 12 min (89 empty bands) on 4 vCPUs (AMD EPYC).", "Together these used 70 vCPU-minutes."]}}